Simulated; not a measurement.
{"formula": "Sr2HfTaO6", "space_group": "Fm-3m", "property": "plasma frequency and Fermi velocity", "method": {"name": "r²SCAN", "program": "The DFT code and BoltzTraP2 26.3.1", "known_error": "In our tests on 28 metals, its plasma frequencies missed the measured ones by 13% in the median and were mostly too high, most of all in the magnets Fe and FeSn, at 1.7 and 2.6 times the measured."}, "notes": ["BoltzTraP2 interpolated the bands from 72 irreducible k-points. The sums over the Fermi surface are at 300 K, without spin–orbit coupling. The plasma frequency is Drude's, unscreened. All electrons are taken to have one mean free path λ, which isn't calculated. Correlations that make electrons heavier are left out."], "structure": {"cell": {"a": 8.147}, "sites": [["Sr", "8c", 0.25, 0.25, 0.25], ["Hf", "4a", 0, 0, 0], ["Ta", "4b", 0.5, 0.5, 0.5], ["O", "24e", 0.2539, 0, 0]], "relaxed_in": "r²SCAN", "starting_structure": "a calculated one from the Alexandria database"}, "values": {"plasma_frequency_eV": 3.71, "rms_fermi_velocity_1e5_m_per_s": 5.89, "resistivity_times_mean_free_path_1e-16_ohm_m2": 21.1}, "ground_state": {"method": "r²SCAN", "program": "dft", "energy_above_hull_meV_per_atom": 75, "magnetic_order": "none"}, "notes_on_the_results": {"notes": ["On their own k-mesh, these sums have 0.21 states per eV and atom at the Fermi level."]}, "run_times": {"this_property": ["r²SCAN single point with band energies, 2 runs (10 atoms, 7×7×7 k-mesh): 8 s (bands at 29 k-points) and 12 s (bands at 72 k-points) on 4 vCPUs (AMD EPYC).", "r²SCAN single point with band energies (10 atoms, 7×7×7 k-mesh, bands at 320 k-points): 14 s on 16 vCPUs (AMD EPYC).", "BoltzTraP2, band interpolation and Boltzmann transport, 2 runs (10 atoms, 3 bands): 4 s (29 irreducible k-points) and 4 s (72 irreducible k-points) on 4 vCPUs (AMD EPYC).", "Together these used 5.6 vCPU-minutes."]}}